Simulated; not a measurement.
{"material": "HfO2 with Ce on 6.25% of the cation sites, with the dopants in quasi-random arrangement 3, stress-free", "wanted": "its permittivity, stiffness and piezoelectric constants", "series": ["HfO2 with 2 Ce on cation sites, in a cell of 32 formula units, stress-free: the dopants' arrangement changes", "HfO2 with 2 X on cation sites, in a cell of 32 formula units, with the dopants in quasi-random arrangement 3, stress-free: the element X changes", "HfO2 with n Ce on cation sites, in a cell of 32 formula units, with the dopants in quasi-random arrangement 3, stress-free: the number n changes"], "method": "Plane-wave PAW DFT in our DFT code, at 0 K, in a neutral periodic cell of 32 formula units, Hf30Ce2O64, with a smooth cutoff centred at 570 eV (510 in HSE06). Structures were searched with the learned potential PET-MAD, and relaxed on the forces of r²SCAN+rVV10. The cations are in one fixed quasi-random arrangement. The search for the tetragonal phase leans against forms in which Hf and Zr lose their eighth bond, so such a form can lie lower. The cell's edges are relaxed and its angles held, but for the monoclinic one. Values in r²SCAN, PBEsol, LDA and HSE06 are each relaxed again in that functional, on its own lattice. Gaps are between the last filled and the first empty level on four k-points that include Γ, after a search for lower electronic states. Optical permittivities and Born charges are by perturbation theory, on k-points that our DFT code refines. The ions' harmonic response, the stiffness and the Berry phases are by finite differences on the k-point (¼, ¼, ¼), and in HSE06 on those four points.", "definitions": "Permittivities are relative and at fixed strain, stiffnesses are at fixed field, and piezoelectric constants are the proper ones. All are those of one domain, with no part from moving walls, hopping defects or a change of phase. Axes 1, 2 and 3 are x, y and z, which lie along or near each cell's a, b and c. In the polar phase a is the long axis, and c points along the polarisation as counted from the fluorite structure. The tetragonal phase has a cell like the fluorite's, and its fourfold axis is that of its largest shift, which is usually a. d33f is along c, with the plane across it clamped. A mean is a third of the trace. The effective polar frequency is that at which one vibration with all the Born charges' strength would give the ions' part of the permittivity. The shifts are means along axis 3, for a field or a strain along it, and linearity is tested only there. Coordinations are Hoppe's effective ones.", "known_errors": ["Mean errors of r²SCAN+rVV10 against measurements at room temperature, with marks that were set beforehand: monoclinic and polar fluorites' static permittivity, 17% on 4 values (mark 25%); bulk yttria-stabilised zirconia's static permittivity, 21% on 4 values (mark 20%) and 44% on 1 change with doping, which misses; doped tetragonal and cubic films' static permittivity, 41% on 6 values (mark 25%), which misses; yttria-stabilised zirconia's optical permittivity, 9% on 1 value (mark 10%).", "For HfO2 and its alloys alone, the sizes were off by these amounts: static permittivity −31 to +145% (8 values).", "For ZrO2 and its alloys alone, the sizes were off by these amounts: static permittivity −11 to +27% (6 values); optical permittivity +9% (1 value).", "Laboratories differ by up to about half on these permittivities. Stiffnesses, piezoelectric constants, strained films and uncompensated vacancies weren't checked against measurements.", "Against denser k-meshes, in one or two doped cells, the semilocal permittivities, stiffnesses and e33 moved by 0.2% at most, and the shears' e by under 2%, but the one k-point splits tetragonal HfO2's two equal principal values by up to 6%.", "In 16 polar cells VASP, along our DFT code's patterns of shifts, differed on average by 2.9% in the ions' part of ε33, 3.7% in e33 and 0.6% in C33.", "In 3 doped hafnias, the standard deviation between two or three quasi-random arrangements was 0 to 2% in the monoclinic phase's mean static permittivity, 1 to 5% in the polar one's, 18 to 39% in the tetragonal one's and 7 to 43% in e33.", "In 5 doped zirconias, the standard deviation between two or three quasi-random arrangements was 0 to 1% in the monoclinic phase's mean static permittivity, 1 to 10% in the polar one's, 2 to 7% in the tetragonal one's and 3 to 32% in e33."], "doubts": ["Some of these results are doubtful; see the notes after them."], "phases": {"polar orthorhombic (Pca2₁)": {"mean_static_permittivity": {"r²SCAN+rVV10": 22.1, "r²SCAN": 22.9, "PBEsol": 23.6, "LDA": 22.4, "HSE06": 22.0}, "static_permittivity_11_22_33": {"r²SCAN+rVV10": [19.7, 23.8, 22.9], "r²SCAN": [20.2, 24.8, 23.6], "PBEsol": [21.0, 25.8, 23.9], "LDA": [20.0, 24.5, 22.6], "HSE06": [19.3, 23.6, 23.0]}, "mean_optical_permittivity": {"r²SCAN+rVV10": 4.88, "r²SCAN": 4.86, "PBEsol": 5.32, "LDA": 5.34, "HSE06": 4.5}, "e33_C_per_m2": {"r²SCAN+rVV10": -1.5, "r²SCAN": -1.35, "PBEsol": -1.42, "LDA": -1.58, "HSE06": -1.36}, "e31_C_per_m2": {"r²SCAN+rVV10": -1.52, "r²SCAN": -1.78, "PBEsol": -1.47, "LDA": -1.2, "HSE06": -1.83}, "e32_C_per_m2": {"r²SCAN+rVV10": -1.44, "r²SCAN": -1.44, "PBEsol": -1.39, "LDA": -1.35, "HSE06": -1.42}, "e15_C_per_m2": {"r²SCAN+rVV10": -0.2, "r²SCAN": -0.26, "PBEsol": -0.18, "LDA": -0.11, "HSE06": -0.28}, "e24_C_per_m2": {"r²SCAN+rVV10": 0.64, "r²SCAN": 0.63, "PBEsol": 0.68, "LDA": 0.72, "HSE06": 0.54}, "d33_pm_per_V": {"r²SCAN+rVV10": -2.4, "r²SCAN": -1.8, "PBEsol": -2.3, "LDA": -3.0, "HSE06": -1.8}, "d31_pm_per_V": {"r²SCAN+rVV10": -2.4, "r²SCAN": -3.6, "PBEsol": -2.4, "LDA": -1.2, "HSE06": -3.8}, "d32_pm_per_V": {"r²SCAN+rVV10": -1.8, "r²SCAN": -1.7, "PBEsol": -1.8, "LDA": -1.8, "HSE06": -1.5}, "d15_pm_per_V": {"r²SCAN+rVV10": -2.1, "r²SCAN": -2.9, "PBEsol": -2.1, "LDA": -1.2, "HSE06": -3.2}, "d24_pm_per_V": {"r²SCAN+rVV10": 6.7, "r²SCAN": 6.7, "PBEsol": 7.7, "LDA": 7.7, "HSE06": 5.7}, "d33f_pm_per_V": {"r²SCAN+rVV10": -3.79, "r²SCAN": -3.39, "PBEsol": -3.74, "LDA": -4.01, "HSE06": -3.34}, "C11_C22_C33_GPa": {"r²SCAN+rVV10": [395, 409, 395], "r²SCAN": [372, 407, 399], "PBEsol": [377, 391, 380], "LDA": [414, 411, 393], "HSE06": [367, 416, 407]}, "C23_C13_C12_GPa": {"r²SCAN+rVV10": [137, 121, 157], "r²SCAN": [135, 112, 146], "PBEsol": [133, 120, 153], "LDA": [143, 137, 172], "HSE06": [136, 108, 144]}, "C44_C55_C66_GPa": {"r²SCAN+rVV10": [96, 94, 133], "r²SCAN": [94, 87, 128], "PBEsol": [88, 87, 125], "LDA": [93, 96, 135], "HSE06": [96, 86, 128]}, "Hill_bulk_and_shear_moduli_GPa": {"r²SCAN+rVV10": [225, 115], "r²SCAN": [218, 112], "PBEsol": [218, 108], "LDA": [235, 114], "HSE06": [218, 113]}, "gap_eV": {"r²SCAN+rVV10": 2.39, "r²SCAN": 2.35, "PBEsol": 2.1, "LDA": 2.17, "HSE06": 4.12}, "lattice_constants_A": {"r²SCAN+rVV10": [5.251, 5.047, 5.072], "r²SCAN": [5.268, 5.059, 5.088], "PBEsol": [5.247, 5.046, 5.07], "LDA": [5.2, 5.007, 5.026], "HSE06": [5.265, 5.061, 5.088]}, "what_explains_them_in_r²SCAN+rVV10": {"volume_per_cation_site_A3": 33.61, "density_g_per_cm3": 10.282, "by_element": {"Ce": {"coordination": 6.7, "bond_A": 2.26, "bader_charge_e": 2.41, "mean_born_charge_e": 5.49, "shift_against_O_pm_per_MV_per_cm": 1.0, "shift_against_O_pm_per_percent_of_strain": -1.8}, "Hf": {"coordination": 6.8, "bond_A": 2.134, "bader_charge_e": 2.73, "mean_born_charge_e": 5.24, "shift_against_O_pm_per_MV_per_cm": 0.71, "shift_against_O_pm_per_percent_of_strain": -1.04}, "O": {"coordination": 3.4, "bond_A": 2.138, "bader_charge_e": -1.36, "mean_born_charge_e": -2.63}}, "largest_shear_stress_that_the_held_shape_leaves_GPa": 0.4, "anions'_mean_polar_shift_A": 0.28, "effective_polar_frequency_per_cm": 303, "ions'_part_of_the_permittivity_33": {"linear": 18.1, "between fields of ±1 MV/cm": 18.1}, "with_the_ions_clamped": {"e33_C_per_m2": 0.63, "C33_GPa": 445}, "ions'_part_of_e33_C_per_m2": {"linear": -2.12, "between strains of ±0.5%": -2.13}}}, "tetragonal (P4₂/nmc)": {"mean_static_permittivity": {"r²SCAN+rVV10": 73.6, "r²SCAN": 118.7, "PBEsol": 76.0, "LDA": 50.8, "HSE06": 79.0}, "static_permittivity's_principal_values": {"r²SCAN+rVV10": [18.4, 98.5, 104.0], "r²SCAN": [18.3, 165.1, 172.6], "PBEsol": [19.7, 100.3, 108.0], "LDA": [20.0, 62.4, 69.9], "HSE06": [18.5, 106.8, 111.6]}, "mean_optical_permittivity": {"r²SCAN+rVV10": 4.92, "r²SCAN": 4.89, "PBEsol": 5.37, "LDA": 5.41, "HSE06": 4.54}, "Hill_bulk_and_shear_moduli_GPa": {"r²SCAN+rVV10": [204, 71]}, "gap_eV": {"r²SCAN+rVV10": 2.73, "r²SCAN": 2.67, "PBEsol": 2.43, "LDA": 2.49, "HSE06": 4.38}, "lattice_constants_A": {"r²SCAN+rVV10": [5.192, 5.073, 5.069], "r²SCAN": [5.22, 5.084, 5.081], "PBEsol": [5.181, 5.071, 5.066], "LDA": [5.114, 5.03, 5.025], "HSE06": [5.204, 5.082, 5.079]}, "share_of_Hf_and_Zr_with_eight_bonds_of_those_that_vacancies_allow": {"r²SCAN+rVV10": 1.0, "r²SCAN": 1.0, "PBEsol": 1.0, "LDA": 1.0, "HSE06": 1.0}, "what_explains_them_in_r²SCAN+rVV10": {"volume_per_cation_site_A3": 33.38, "density_g_per_cm3": 10.351, "by_element": {"Ce": {"coordination": 7.6, "bond_A": 2.29, "bader_charge_e": 2.42, "mean_born_charge_e": 5.34, "shift_against_O_pm_per_MV_per_cm": 2.46}, "Hf": {"coordination": 6.6, "bond_A": 2.142, "bader_charge_e": 2.74, "mean_born_charge_e": 5.31, "shift_against_O_pm_per_MV_per_cm": 3.99}, "O": {"coordination": 3.3, "bond_A": 2.15, "bader_charge_e": -1.36, "mean_born_charge_e": -2.66}}, "anions'_mean_tetragonal_shift_along_a_b_c_A": [0.26, 0.04, 0.0], "effective_polar_frequency_per_cm": 152, "ions'_part_of_the_permittivity_33": {"linear": 98.8, "between fields of ±1 MV/cm": 95.3}}}, "monoclinic (P2₁/c)": {"mean_static_permittivity": {"r²SCAN+rVV10": 18.2, "r²SCAN": 18.6, "PBEsol": 19.1, "LDA": 18.3, "HSE06": 17.8}, "static_permittivity's_principal_values": {"r²SCAN+rVV10": [15.1, 18.9, 20.6], "r²SCAN": [15.5, 19.2, 21.0], "PBEsol": [15.9, 19.7, 21.8], "LDA": [15.1, 18.9, 20.9], "HSE06": [15.2, 18.2, 20.0]}, "mean_optical_permittivity": {"r²SCAN+rVV10": 4.71, "r²SCAN": 4.68, "PBEsol": 5.11, "LDA": 5.14, "HSE06": 4.33}, "Hill_bulk_and_shear_moduli_GPa": {"r²SCAN+rVV10": [179, 97]}, "gap_eV": {"r²SCAN+rVV10": 2.47, "r²SCAN": 2.42, "PBEsol": 2.17, "LDA": 2.25, "HSE06": 4.19}, "lattice_constants_A": {"r²SCAN+rVV10": [5.286, 5.123, 5.205], "r²SCAN": [5.323, 5.147, 5.201], "PBEsol": [5.297, 5.13, 5.194], "LDA": [5.237, 5.081, 5.162], "HSE06": [5.33, 5.157, 5.19]}, "what_explains_them_in_r²SCAN+rVV10": {"angles_deg": [90.0, 90.0, 99.1], "volume_per_cation_site_A3": 34.79, "density_g_per_cm3": 9.931, "by_element": {"Ce": {"coordination": 6.7, "bond_A": 2.246, "bader_charge_e": 2.41, "mean_born_charge_e": 5.47, "shift_against_O_pm_per_MV_per_cm": 0.59}, "Hf": {"coordination": 6.7, "bond_A": 2.13, "bader_charge_e": 2.72, "mean_born_charge_e": 5.17, "shift_against_O_pm_per_MV_per_cm": 0.52}, "O": {"coordination": 3.4, "bond_A": 2.136, "bader_charge_e": -1.35, "mean_born_charge_e": -2.59}}, "largest_shear_stress_that_the_held_shape_leaves_GPa": 0.3, "effective_polar_frequency_per_cm": 338, "ions'_part_of_the_permittivity_33": {"linear": 14.1, "between fields of ±1 MV/cm": 14.1}}}}, "changes": {"from": "HfO2 with Ce on 6.25% of the cation sites, stress-free", "the polar phase's mean static permittivity": {"r²SCAN+rVV10": 0.0, "r²SCAN": 0.0, "PBEsol": 0.0, "LDA": 0.0, "HSE06": 0.0, "methods_agree_on_the_sign": "too close to tell"}, "the polar phase's e33, in C/m²": {"r²SCAN+rVV10": -0.01, "r²SCAN": 0.0, "PBEsol": 0.0, "LDA": -0.02, "HSE06": 0.0, "methods_agree_on_the_sign": "too close to tell"}, "the polar phase's d33 with its plane clamped, in pm/V": {"r²SCAN+rVV10": 0.0, "r²SCAN": 0.02, "PBEsol": 0.0, "LDA": -0.01, "HSE06": 0.02, "methods_agree_on_the_sign": "too close to tell"}, "the tetragonal phase's mean static permittivity": {"r²SCAN+rVV10": 0.0, "r²SCAN": 0.0, "PBEsol": -0.2, "LDA": 0.1, "HSE06": 0.0, "methods_agree_on_the_sign": "too close to tell"}, "the monoclinic phase's mean static permittivity": {"r²SCAN+rVV10": 0.0, "r²SCAN": 0.0, "PBEsol": -0.1, "LDA": 0.0, "HSE06": 0.0, "methods_agree_on_the_sign": "too close to tell"}}, "r²SCAN+rVV10_structure_of_the_polar_phase": {"cell_A": [[10.502, 0.0, 0.0], [0.0, 10.094, 0.0], [0.0, 0.0, 10.144]], "fractional_positions": {"Ce": "0.9892 0.9984 0.9955; 0.7396 0.7510 0.4948", "Hf": "0.9858 0.9946 0.4992; 0.0163 0.7545 0.7485; 0.0163 0.7597 0.2496; 0.9844 0.4916 0.0007; 0.9843 0.4876 0.5033; 0.0173 0.2604 0.7502; 0.0166 0.2632 0.2545; 0.7626 0.9911 0.7458; 0.7645 0.9945 0.2491; 0.7331 0.7590 0.0006; 0.7653 0.4874 0.7552; 0.7666 0.4892 0.2475; 0.7299 0.2607 0.0005; 0.7325 0.2584 0.5002; 0.4836 0.9924 0.9992; 0.4828 0.9905 0.5008; 0.5155 0.7583 0.7519; 0.5129 0.7600 0.2457; 0.4828 0.4924 0.9998; 0.4815 0.4891 0.5007; 0.5157 0.2573 0.7497; 0.5152 0.2592 0.2508; 0.2666 0.9890 0.7496; 0.2671 0.9928 0.2513; 0.2354 0.7558 0.9996; 0.2332 0.7582 0.4995; 0.2666 0.4906 0.7502; 0.2666 0.4931 0.2525; 0.2355 0.2625 0.0031; 0.2347 0.2576 0.5005", "O": "0.8629 0.8517 0.8698; 0.8904 0.8623 0.6273; 0.8732 0.8652 0.3699; 0.8761 0.8495 0.1271; 0.9343 0.5864 0.8200; 0.8192 0.5768 0.5789; 0.9259 0.5971 0.3292; 0.8152 0.5870 0.0666; 0.8670 0.3528 0.8782; 0.8828 0.3487 0.6269; 0.8669 0.3578 0.3774; 0.8834 0.3574 0.1277; 0.9262 0.0931 0.8048; 0.8118 0.0863 0.5613; 0.9339 0.0946 0.3171; 0.8101 0.0954 0.0736; 0.6162 0.8941 0.8754; 0.6251 0.8992 0.6272; 0.6131 0.8980 0.3697; 0.6316 0.8974 0.1231; 0.6833 0.6588 0.8173; 0.5606 0.6548 0.5745; 0.6777 0.6587 0.3016; 0.5627 0.6633 0.0629; 0.6148 0.3938 0.8760; 0.6328 0.3927 0.6269; 0.6164 0.3967 0.3755; 0.6314 0.3961 0.1251; 0.6810 0.1594 0.8208; 0.5646 0.1610 0.5687; 0.6823 0.1635 0.3183; 0.5625 0.1626 0.0694; 0.3674 0.8545 0.8749; 0.3818 0.8527 0.6246; 0.3654 0.8559 0.3746; 0.3839 0.8578 0.1232; 0.4317 0.5891 0.8209; 0.3130 0.5873 0.5689; 0.4320 0.5918 0.3217; 0.3170 0.5904 0.0725; 0.3663 0.3543 0.8747; 0.3824 0.3538 0.6252; 0.3663 0.3553 0.3752; 0.3826 0.3568 0.1258; 0.4315 0.0895 0.8189; 0.3162 0.0895 0.5711; 0.4327 0.0915 0.3207; 0.3143 0.0906 0.0704; 0.1226 0.8849 0.8689; 0.1351 0.8938 0.6230; 0.1173 0.8958 0.3748; 0.1403 0.8876 0.1289; 0.1829 0.6550 0.8208; 0.0643 0.6595 0.5696; 0.1805 0.6594 0.3206; 0.0645 0.6614 0.0690; 0.1179 0.3929 0.8767; 0.1330 0.3934 0.6268; 0.1176 0.3965 0.3776; 0.1340 0.4016 0.1272; 0.1766 0.1516 0.8292; 0.0677 0.1617 0.5704; 0.1836 0.1610 0.3223; 0.0690 0.1740 0.0777"}}, "notes_on_the_results": {"doubts": ["The methods disagree widely on the tetragonal phase's mean static permittivity: from 50.8 to 118.7."]}, "run_times": ["one phase's search with PET-MAD, and its r²SCAN+rVV10 relaxations in our DFT code, 3 runs (96 atoms): 220 to 263 s each on 4 vCPUs (AMD EPYC).", "one phase's search with PET-MAD, and its r²SCAN+rVV10 relaxations in our DFT code, 3 runs (96 atoms): 208 to 403 s each on 8 vCPUs (AMD EPYC).", "r²SCAN+rVV10 relaxations and responses to fields and strains, for 3 phases, in our DFT code (96 atoms): 3,351 s on 16 vCPUs (AMD EPYC).", "the phases relaxed again in r²SCAN, in our DFT code, with steps from PET-MAD (96 atoms): 233 s on 8 vCPUs (AMD EPYC).", "r²SCAN relaxations and responses to fields and strains, for 3 phases, in our DFT code (96 atoms): 2,913 s on 16 vCPUs (AMD EPYC).", "the phases relaxed again in PBEsol, in our DFT code, with steps from PET-MAD (96 atoms): 99 s on 8 vCPUs (AMD EPYC).", "PBEsol relaxations and responses to fields and strains, for 3 phases, in our DFT code (96 atoms): 1,578 s on 16 vCPUs (AMD EPYC).", "the phases relaxed again in LDA, in our DFT code, with steps from PET-MAD (96 atoms): 111 s on 8 vCPUs (AMD EPYC).", "LDA relaxations and responses to fields and strains, for 3 phases, in our DFT code (96 atoms): 2,031 s on 16 vCPUs (AMD EPYC).", "HSE06 relaxations and responses to fields and strains, for 3 phases, in our DFT code (96 atoms): 495 s on one H200."]}